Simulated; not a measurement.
{"formula": "KZn2Cl5", "space_group": "P2_1/m", "property": "spin–orbit splittings at the band edges", "method": {"name": "r²SCAN with spin–orbit coupling", "program": "dft", "known_error": "In our tests on 11 semiconductors with no atom heavier than tellurium, r²SCAN's split-off energies were typically 5% under the measured ones (in Carrier and Wei, arXiv:cond-mat/0403409), while its gaps are usually too narrow, and its spin splittings have had only one test against measurement (Sakano et al., arXiv:1205.3005)."}, "notes": ["The bands, and so the gap, were made self-consistent with spin–orbit coupling, with no atom moved.", "The crystal has an inversion, which with time reversal keeps every level twofold, so no band's spins are split.", "The remaining notes are on the crystal's structure and ground state.", "The gap of a halide in r²SCAN+rVV10 is typically 25 to 35% too narrow, by our tests."], "structure": {"cell": {"a": 6.206, "b": 10.357, "c": 7.252, "beta": 93.95}, "sites": [["K", "2e", 0.0001, 0.25, 0.1047], ["Zn", "4f", 0.4715, 0.0679, 0.6951], ["Cl", "2e", 0.679, 0.25, 0.7398], ["Cl", "4f", 0.2327, 0.0267, 0.8951], ["Cl", "4f", 0.29, 0.0828, 0.3999]], "relaxed_in": "r²SCAN+rVV10", "starting_structure": "a calculated one from the Alexandria database"}, "values": {"r²SCAN_gap_without_the_coupling_eV": 4.9, "r²SCAN_gap_with_the_coupling_eV": 4.89, "valence_top_at": "Γ", "conduction_bottom_at": "Γ", "valence_spin_splitting_meV": 0, "valence_spin_splitting_coefficient_α_eV_Å": 0, "conduction_spin_splitting_meV": 0, "conduction_spin_splitting_coefficient_α_eV_Å": 0}, "ground_state": {"method": "r²SCAN+rVV10", "program": "dft", "energy_above_hull_meV_per_atom": 36, "magnetic_order": "none"}, "notes_on_the_results": {"notes": ["Without the coupling, neither edge is a threefold level that lies clear of the other bands, so no split-off energy is given."]}, "run_times": {"this_property": ["r²SCAN single point (16 atoms, 24 k-points): 8 s on 4 vCPUs (Intel Xeon).", "r²SCAN single point (16 atoms, 90 k-points): 12 s on 16 vCPUs (Intel Xeon).", "r²SCAN single point with band energies (16 atoms, 24 k-points, bands at 75 k-points): 9 s on 16 vCPUs (AMD EPYC).", "r²SCAN single point with band energies (16 atoms, 24 k-points, bands at 20 k-points): 31 s on 4 vCPUs (Intel Xeon).", "r²SCAN+SOC single point with band energies (16 atoms, 24 k-points, with a search for the band edges over many further k-points): 22 s on 16 vCPUs (Intel Xeon).", "Together these used 14 vCPU-minutes."]}}